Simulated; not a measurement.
{"what": "Decomposition of Al(CH3)F2 in the gas", "formula": "AlCH3F2", "about": "The first step by which one uncharged molecule falls into two, in the gas, which competes with atomic layer deposition. Routes of several steps, chains of radicals, reactions between molecules and those on surfaces weren't searched, and any of them can be far faster. The molecule is a precursor, a co-reactant or a possible by-product of a cycle that deposits a conductor, and may never have been made. Formulas show which atoms are joined, and no multiple bonds.", "method": {"program": "The DFT code, in Gaussian basis sets, with all electrons and scalar relativity (X2C), but for the values that are marked as in plane waves.", "search": "The learned potential OrbMol-v2 searched each species' shapes, conformers and spins. It also ranked the breaking of every bond outside a ring, and the usual eliminations, in which an atom or group moves through a ring of up to six to another that then leaves. It sought the saddles of up to six with low products. DFT followed the loss of each ligand from a metal, and what the potential found likeliest of the rest. Retro-ene steps, those that break two bonds of a ring, and most within one alkyl group weren't searched.", "structures": "The lowest few forms of each low spin, and the saddles, were relaxed in PBE0-D3(BJ), which also gave the harmonic vibrations. That used x2c-TZVPPall on C and H, and the energies' basis on other atoms.", "energies": "Single points on those structures, each with a search for lower electronic states, in x2c-TZVPPall (quadruple zeta from K on) with added diffuse functions, and with no counterpoise correction. Open shells are unrestricted, and so is a singlet where that lowers it. Each species has the spin that is lowest in ωB97M-V, which is the main method, and a saddle has the molecule's. ωB97M(2) is a double hybrid, which can fail badly for a partly filled d shell.", "CCSD(T)": "On restricted Hartree–Fock orbitals, in x2c-TZVPPall, plus MP2's change on going to x2c-QZVPPall with added diffuse functions. Hf to Hg instead have cc-pwCVTZ-PP and cc-pwCVQZ-PP, with core potentials. The valence is correlated, with any shells just under it. It isn't extrapolated to a complete basis.", "plane_waves": "Four functionals that are used on metals' surfaces are shown for comparison, and enter no rate. They are PAW single points on the same structures and spins, with 10 Å or more between periodic images, and cutoffs centred on 510 or 570 eV. RPBE has no dispersion, and optB88-vdW is close kin to rev-vdW-DF2, so their agreement shows little.", "thermal_terms": "An ideal gas of rigid rotors with unscaled harmonic vibrations, in one conformer. The entropy of modes under about 100 cm⁻¹ is damped by Grimme's formula. All the methods share these terms, and the spin–orbit shift.", "charges_and_bond_orders": "Intrinsic charges come from the DFT code's own form of intrinsic atomic orbitals, and bond orders are Wiberg–Mayer indices in similar orbitals.", "rates": "A channel with a saddle has transition-state theory's rate, with no tunnelling. One without is a rough ceiling, as no path was calculated: the equilibrium constant, times the rate at which its products would rejoin at every collision of hard spheres 5 Å across. That ceiling and kT/h cap every channel. A barrier to rejoining, a change of spin or the need to line up can make the real rate lower by powers of ten. Each is then slowed to 100 Pa of N2 by Lindemann and Hinshelwood's formula, with strong collisions and harmonic states. They're forward rates alone, and an error of 10 kJ/mol changes one 8-fold at 300 °C. The shared entropies' error can be tenfold too, and isn't in the spread."}, "check_against_measurements": "On 36 measured main-group bond enthalpies (nearly all to H, halogens or alkyls, and none of them to Ga or In), ωB97M-V is off by a mean of 10 kJ/mol (3.1%), and passes the marks that were set beforehand. A check on 9 measured activation energies (of β-hydride elimination from alkyls of B, Al and Ga, and of the decay of SiH4, Si2H6 and GeH4) missed its marks, as only 5 gave a saddle in PBE0. With ωB97M-V added for such saddles, 9 of the same cases give one, and ωB97M-V is off by a mean of 10 kJ/mol (6.3%), and most on Si2H6, whose saddle lies under its products. Its changes between like molecules are 83% off, and too few are clear for a verdict. Those had too few cases like this molecule's fastest channel to check it. Against 5 measured rates of silanes' and aluminium alkyls' eliminations at high pressure, the rates were off by a mean factor of 18.1 in ωB97M-V, 19.8 in PBE0-D3(BJ) and 86.0 in r²SCAN-D4. As free-energy barriers, in ωB97M-V, 8 differences between them of over 0.2 eV (0.68 on average) were 29% off, and 100% had the right sign. So ωB97M-V missed our pass mark (tenfold, with differences under 50% off and 85% right in sign). No transition metal's rate was checked, nor the slowing at low pressure.", "searched": {"starts_of_the_molecule": 28, "channels_ranked_by_the_learned_potential": 6, "saddles_sought": 1, "saddles_that_it_found": 1}, "doubts": ["Some of these results are doubtful; see the notes after them."], "channels": [{"reaction": "Al(CH3)F2 → AlF2 + CH3", "how": "a ligand leaves the metal", "products_less_the_molecule": {"enthalpy_at_298_K_kJ_per_mol": {"ωB97M-V": 366.4, "PBE0-D3(BJ)": 343.7, "r²SCAN-D4": 330.1, "ωB97M(2)": 355.4, "CCSD(T)": 353.9}, "agreement": "They agree on its sign, and span 36 kJ/mol, or 10% of ωB97M-V's.", "the_same_in_plane_waves": {"rev-vdW-DF2": 335.4, "r²SCAN+rVV10": 329.4, "optB88-vdW": 332.5, "RPBE": 316.8}, "PBE0-D3(BJ)_entropy_at_298_K_and_1_bar_J_per_mol_K": 145}, "ceiling_on_the_forward_rate_at_300_°C": {"log10_per_s_in_100_Pa_of_N2": {"ωB97M-V": -15.9, "PBE0-D3(BJ)": -14.0, "r²SCAN-D4": -12.9, "ωB97M(2)": -15.0, "CCSD(T)": -14.9}, "in_ωB97M-V": {"at_high_pressure": {"log10_per_s": -15.6, "Arrhenius_energy_kJ_per_mol": 366, "log10_of_the_prefactor_per_s": 17.7}, "log10_of_the_share_of_10_Pa_of_this_reactant_that_this_step_alone_would_split_at_equilibrium": -10.8}}}, {"reaction": "Al(CH3)F2 → AlF + CH3F", "how": "F and C join and leave the same Al", "products_less_the_molecule": {"enthalpy_at_298_K_kJ_per_mol": {"ωB97M-V": 323.6, "PBE0-D3(BJ)": 330.3, "r²SCAN-D4": 354.8, "ωB97M(2)": 325.5, "CCSD(T)": 337.7}, "agreement": "They agree on its sign, and span 31 kJ/mol, or 10% of ωB97M-V's.", "the_same_in_plane_waves": {"rev-vdW-DF2": 313.4, "r²SCAN+rVV10": 357.7, "optB88-vdW": 317.8, "RPBE": 306.0}, "PBE0-D3(BJ)_entropy_at_298_K_and_1_bar_J_per_mol_K": 123}, "saddle": {"notes": "It's the lowest of 16 tries with the learned potential, refined in PBE0-D3(BJ). It was followed downhill to both sides in PBE0-D3(BJ).", "over_the_molecule": {"enthalpy_at_298_K_kJ_per_mol": {"ωB97M-V": 430.5, "PBE0-D3(BJ)": 424.0, "r²SCAN-D4": 420.4, "ωB97M(2)": 435.3, "CCSD(T)": 439.7}, "agreement": "They agree on its sign, and span 19 kJ/mol, or 4% of ωB97M-V's.", "the_same_in_plane_waves": {"rev-vdW-DF2": 380.3, "r²SCAN+rVV10": 420.5, "optB88-vdW": 382.4, "RPBE": 385.2}, "PBE0-D3(BJ)_entropy_at_298_K_and_1_bar_J_per_mol_K": 6}, "in_PBE0-D3(BJ)": {"imaginary_wavenumber_cm⁻¹": 744, "breaking": [{"bond": "Al–F", "length_Å": 1.793, "PBE0_order": 0.5}, {"bond": "Al–C", "length_Å": 2.633, "PBE0_order": 0.55}], "forming": [{"bond": "C–F", "length_Å": 1.842, "PBE0_order": 0.35}], "atoms_Å": "Al 0.000 0.000 0.000; C -2.424 -0.233 1.001; H -2.555 -1.060 0.318; H -3.205 0.513 1.025; H -1.942 -0.471 1.937; F -1.433 1.067 0.151; F 1.179 0.892 -0.765"}}, "forward_rate_at_300_°C": {"log10_per_s_in_100_Pa_of_N2": {"ωB97M-V": -25.9, "PBE0-D3(BJ)": -25.3, "r²SCAN-D4": -25.0, "ωB97M(2)": -26.3, "CCSD(T)": -26.7}, "in_ωB97M-V": {"at_high_pressure": {"log10_per_s": -25.9, "Arrhenius_energy_kJ_per_mol": 434, "log10_of_the_prefactor_per_s": 13.6}, "log10_of_the_share_of_10_Pa_of_this_reactant_that_this_step_alone_would_split_at_equilibrium": -9.5}}}, {"reaction": "Al(CH3)F2 → Al(CH3)F + F", "how": "a ligand leaves the metal", "products_less_the_molecule": {"enthalpy_at_298_K_kJ_per_mol": {"ωB97M-V": 662.8, "PBE0-D3(BJ)": 634.1, "r²SCAN-D4": 646.7, "ωB97M(2)": 656.1, "CCSD(T)": 663.9}, "agreement": "They agree on its sign, and span 30 kJ/mol, or 4% of ωB97M-V's.", "the_same_in_plane_waves": {"rev-vdW-DF2": 661.0, "r²SCAN+rVV10": 652.2, "optB88-vdW": 658.5, "RPBE": 624.4}, "spin–orbit_shift_within_those_kJ_per_mol (only degenerate radicals' and atoms' first-order lowering)": -1.7, "PBE0-D3(BJ)_entropy_at_298_K_and_1_bar_J_per_mol_K": 139}, "ceiling_on_the_forward_rate_at_300_°C": {"log10_per_s_in_100_Pa_of_N2": {"ωB97M-V": -43.1, "PBE0-D3(BJ)": -40.5, "r²SCAN-D4": -41.7, "ωB97M(2)": -42.5, "CCSD(T)": -43.2}, "in_ωB97M-V": {"at_high_pressure": {"log10_per_s": -43.1, "Arrhenius_energy_kJ_per_mol": 662, "log10_of_the_prefactor_per_s": 17.2}, "log10_of_the_share_of_10_Pa_of_this_reactant_that_this_step_alone_would_split_at_equilibrium": -24.5}}}], "these_channels_together": {"conditions": "10 Pa of the vapour in 100 Pa of N2. In ωB97M-V at 300 °C the fastest is Al(CH3)F2 → AlF2 + CH3, which has only a ceiling. It's for single molecules, with no oligomer counted.", "fastest_of_them_at_300_°C": "the same in every method", "log10_of_the_ceiling_on_the_forward_rate_per_s": {"100 °C": {"ωB97M-V": -33.6, "PBE0-D3(BJ)": -30.4, "r²SCAN-D4": -28.6, "ωB97M(2)": -32.1, "CCSD(T)": -31.9}, "200 °C": {"ωB97M-V": -22.8, "PBE0-D3(BJ)": -20.4, "r²SCAN-D4": -19.0, "ωB97M(2)": -21.6, "CCSD(T)": -21.5}, "300 °C": {"ωB97M-V": -15.9, "PBE0-D3(BJ)": -14.0, "r²SCAN-D4": -12.9, "ωB97M(2)": -15.0, "CCSD(T)": -14.9}, "400 °C": {"ωB97M-V": -11.2, "PBE0-D3(BJ)": -9.6, "r²SCAN-D4": -8.8, "ωB97M(2)": -10.4, "CCSD(T)": -10.3}}, "spread_across_methods_in_powers_of_ten": {"100 °C": 5.0, "200 °C": 3.8, "300 °C": 3.0, "400 °C": 2.4}, "°C_at_which_the_ceiling_on_the_forward_rate_reaches_0.01_per_s": {"ωB97M-V": 785, "PBE0-D3(BJ)": 725, "r²SCAN-D4": 690, "ωB97M(2)": 755, "CCSD(T)": 755}, "°C_at_which_Al(CH3)F2 → AlF2 + CH3_alone_would_split_1%_of_10_Pa_of_its_reactant_at_equilibrium": {"ωB97M-V": "over 800", "PBE0-D3(BJ)": "over 800", "r²SCAN-D4": "over 800", "ωB97M(2)": "over 800", "CCSD(T)": "over 800"}}, "species": [{"species": "Al(CH3)F2", "spin_in_ωB97M-V": "singlet", "in_PBE0-D3(BJ)": {"ligands": [{"ligand": "CH3", "count": 1, "distances_Å": {"Al–C": [1.924]}, "summed_bond_order": 0.85, "intrinsic_charge_e": -0.36}, {"ligand": "F", "count": 2, "distances_Å": {"Al–F": [1.644]}, "summed_bond_order": 0.66, "intrinsic_charge_e": -0.61}], "centre's_charge_e": {"intrinsic": 1.58, "Bader": 2.46}, "dipole_moment_D": 2.3, "highest_filled_level_eV": -9.34, "orbital_gap_eV": 8.42, "zero_point_energy_kJ_per_mol": 106.7, "entropy_at_298_K_J_per_mol_K": 315, "atoms_Å": "Al 0.000 0.000 0.000; C -1.171 -0.800 1.300; H -1.798 -1.565 0.835; H -1.846 -0.052 1.722; H -0.615 -1.261 2.117; F -0.589 0.734 -1.348; F 1.635 -0.008 0.170"}}, {"species": "AlF2", "spin_in_ωB97M-V": "doublet", "in_PBE0-D3(BJ)": {"ligands": [{"ligand": "F", "count": 2, "distances_Å": {"Al–F": [1.647]}, "summed_bond_order": 0.69, "intrinsic_charge_e": -0.61}], "centre's_charge_e": {"intrinsic": 1.21, "Bader": 1.78}, "atoms_Å": "Al 0.000 0.000 0.000; F -0.657 0.723 -1.326; F 1.630 0.036 0.233"}}, {"species": "CH3", "spin_in_ωB97M-V": "doublet", "in_PBE0-D3(BJ)": {"bond_lengths_Å": {"C–H": [1.08]}, "atoms_Å": "C 0.000 0.000 0.000; H 0.208 0.568 0.894; H -0.318 -1.029 0.076; H 0.110 0.460 -0.970"}}, {"species": "Al(CH3)F", "spin_in_ωB97M-V": "doublet", "in_PBE0-D3(BJ)": {"ligands": [{"ligand": "CH3", "count": 1, "distances_Å": {"Al–C": [1.964]}, "summed_bond_order": 0.88, "intrinsic_charge_e": -0.35}, {"ligand": "F", "count": 1, "distances_Å": {"Al–F": [1.662]}, "summed_bond_order": 0.68, "intrinsic_charge_e": -0.61}], "centre's_charge_e": {"intrinsic": 0.96, "Bader": 1.59}, "atoms_Å": "Al 0.000 0.000 0.000; C 0.825 1.780 -0.108; H 0.170 2.524 -0.560; H 1.094 2.107 0.900; H 1.744 1.709 -0.697; F 0.931 -1.201 0.671"}}, {"species": "F", "spin_in_ωB97M-V": "doublet"}, {"species": "AlF", "spin_in_ωB97M-V": "singlet", "in_PBE0-D3(BJ)": {"ligands": [{"ligand": "F", "count": 1, "distances_Å": {"Al–F": [1.666]}, "summed_bond_order": 0.71, "intrinsic_charge_e": -0.62}], "centre's_charge_e": {"intrinsic": 0.62, "Bader": 0.92}, "atoms_Å": "Al 0.000 0.000 0.000; F 0.806 0.757 1.246"}}, {"species": "CH3F", "spin_in_ωB97M-V": "singlet", "in_PBE0-D3(BJ)": {"bond_lengths_Å": {"C–H": [1.09], "C–F": [1.38]}, "atoms_Å": "C 0.000 0.000 0.000; H 0.364 0.997 0.251; H -1.012 0.064 -0.404; H 0.664 -0.466 -0.730; F -0.021 -0.770 1.142"}}], "relaxed_again_in_plane_waves": {"method": "From the same search, relaxed in rev-vdW-DF2 with the spin held, and with vibrations by finite differences. Its entropy is harmonic, at 1 bar, with softer modes raised to 50 cm⁻¹.", "species": [{"species": "Al(CH3)F2", "in_rev-vdW-DF2": {"spin": "singlet", "entropy_at_298_K_J_per_mol_K": 317, "wavenumbers_cm⁻¹_(imaginary_as_negative)": "-39 175 223 240 579 670 688 804 886 1197 1405 1406 2953 3022 3044"}}]}, "notes_on_the_results": {"doubts": ["The DFT code warned of the saddle of Al(CH3)F2 → AlF + CH3F in ωB97M-V (changed spin), so that method's value is less sure.", "The DFT code warned of the saddle of Al(CH3)F2 → AlF + CH3F in ωB97M(2) (changed spin), so that method's value is less sure.", "The DFT code warned of the saddle of Al(CH3)F2 → AlF + CH3F in r²SCAN-D4 (changed spin), so that method's value is less sure."]}, "run_times": ["search over shapes, conformers and spins, with the learned potential OrbMol-v2, 6 runs (2 to 7 atoms): 13 to 35 s each on 4 vCPUs (AMD EPYC).", "rev-vdW-DF2 relaxations and vibrations in plane waves, in the DFT code (7 atoms): 531 s on 8 vCPUs (AMD EPYC).", "single points in four functionals in plane waves, in the DFT code, 9 runs (1 to 7 atoms): 52 to 317 s each on 8 vCPUs (AMD EPYC).", "PBE0-D3(BJ) relaxations and vibrations, in the DFT code, 7 runs (1 to 7 atoms): 5 to 80 s each on 4 vCPUs (AMD EPYC).", "single points in four functionals, with PBE0's charges and bond orders, in the DFT code, 8 runs (1 to 7 atoms): 7 to 60 s each on 4 vCPUs (AMD EPYC).", "survey of the ways to fall apart, with the learned potential OrbMol-v2 (7 atoms): 36 s on 4 vCPUs (AMD EPYC).", "CCSD(T) in a triple-zeta basis, and MP2 in a quadruple-zeta one, in the DFT code, 2 runs (7 atoms): 8 to 21 s each on 8 vCPUs (AMD EPYC).", "CCSD(T) in a triple-zeta basis, and MP2 in a quadruple-zeta one, in the DFT code, 6 runs (1 to 6 atoms): 4 to 24 s each on 4 vCPUs (AMD EPYC).", "search for a saddle point, with the learned potential OrbMol-v2 (7 atoms): 73 s on 4 vCPUs (AMD EPYC).", "PBE0-D3(BJ) saddle search and vibrations, in the DFT code (7 atoms): 158 s on 4 vCPUs (AMD EPYC)."]}